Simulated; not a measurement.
{"film": "amorphous InGaZnO₄ (cooled at 270 K/ps)", "defect": "one H in an oxygen vacancy", "method": "Plane-wave PAW DFT in VASP 6.6.1, with the potentials In_d, Ga_d_GW, Zn, O and H, at 450 eV, in a periodic amorphous cell of about 72 metal atoms, made self-consistent at the one k-point (¼, ¼, ¼). Each run begins with a rough one in PBEsol, which in a charged cell gives a BRMIX warning, as it starts from neutral atoms. Every run is a single point at a structure that r²SCAN relaxed in our DFT code, in a cell that a learned potential had quenched. A defect's structure is a minimum from a search about one site. It needn't be the lowest there, nor its charge the stable one. The cell has one defect for about 100 O, and a uniform background cancels any charge. Its O are matched to the perfect film's by the least movement, which also names any vacant site, and a distance from the defect is from the nearest of that site and its H. r²SCAN and LAK are meta-GGAs, and HSE06 is a screened hybrid. A hyperfine coupling, as ESR or ENDOR sees it, is between the cell's one unpaired electron and a nucleus, with the atoms at rest, scalar relativity and no spin–orbit coupling. It has an isotropic (Fermi contact) part and a dipolar one, and its principal values include both. The core's polarisation is included for O, and left out for the metals. The nuclear g-factors are 5.586 for ¹H, −0.758 for ¹⁷O, 1.231 for ¹¹⁵In, 1.344 for ⁶⁹Ga and 0.350 for ⁶⁷Zn, from PySCF's table. An atom's spin is that within its own sphere, so the atoms' spins add up to less than one, and H's small sphere holds only about 37% of a neutral H atom's. The spread is the share of the atoms over which the spin lies, by the participation ratio of their spins' sizes. The pattern's standard deviation is that in field of all the ESR lines together, resolved splittings included, from the couplings of all the cell's In, Ga and H, taken as those isotopes, over all directions, at a g of 2 and in a much greater field. It isn't one line's width, and where one nucleus gives most of it, ESR may see separate lines. In, Ga and Zn count as bonded to O within 2.65, 2.35 and 2.5 Å, and to H within 2.45, 2.2 and 2.25, and H to O within 1.3.", "film's_making": "The film is modelled by 8 cubic, periodic and stoichiometric cells of 168 atoms, with no surface and no hydrogen of their own. A learned potential cooled each from a melt, at 270 K/ps from 1,900 to 700 K, at no pressure. r²SCAN relaxed the cells to zero pressure, though a cube keeps a shear stress of about 1 GPa, and aged them: it put a vacancy (neutral, and +2) or a proton at each O, or a hydride beside each metal atom, relaxed, undid that and relaxed again, and kept any form that was over 0.04 eV lower with no O–O or metal–metal bond. A wider search can still find lower ones. A sputtered or ALD film isn't made so, and its structure may differ.", "known_errors": "Such a form is almost never the stable one, and many sites have none. Of about 2,100, 99% lay over the mean of the two neighbouring charges in HSE06, and a neutral H atom by 1.7 to 3.2 eV. In eight small radicals in r²SCAN, each element's largest principal values were on average within 3% of those of PySCF with all electrons. In another, whose spin lies in a p orbital of O, r²SCAN's isotropic part there was 50% too large, and HSE06's 4%. At a Zn with spin in its d shell, the core's term that is left out can exceed the isotropic coupling. In six defects' cells in r²SCAN, four k-points moved the largest isotropic coupling by at most 3%, though in three the gap closed, so a larger cell, which wasn't tried, might not hold the electron so. LAK's and HSE06's values are at r²SCAN's structure, and would differ at their own. No second code has repeated a film.", "lab_check": "Against the largest principal values at ten nuclei, of interstitial Zn in ZnSe, H in CaF₂, muonium in MgO and the radicals ZnH, GaO and InO, HSE06's median miss was 5%, with eight within 30%, which passes our bars of 15% and three quarters. r²SCAN's was 5%, and LAK's 6%. But the only Ga and In among them, in GaO and InO, were 46 and 68% too small in HSE06, 30 and 44% in r²SCAN, and 10 and 12% in LAK. We found no measured coupling of a vacancy, or in a film.", "series": "Hyperfine couplings: single H atoms in oxygen vacancies in amorphous InGaZnO₄ (cooled at 270 K/ps)", "cell": {"name": "cell 1, site 88", "atoms_with_no_defect": "In24 Ga24 Zn24 O96", "side_Å": 13.06, "film's_density_g/cm³": 5.75}, "charge": "0", "hydrogen_is": "H on metal", "metals_about_the_vacant_site_in_the_perfect_film": "In2Ga", "atoms_within_4_Å_of_the_defect_or_described_below,_by_their_numbers_in_this_cell,_xyz_in_Å": "the vacant site: 0.23 0.00 -0.21; H 167: 0.00 0.00 0.00; In 1: 0.23 1.75 0.67; Ga 41: -1.26 -1.65 0.03; In 6: 0.74 -1.31 -1.77; O 88: -0.41 -2.25 1.48; O 163: -2.56 -0.54 0.82; O 115: -1.80 2.10 -0.45; O 123: 1.81 0.26 -2.57; O 153: 1.07 2.63 -1.00; O 138: 2.30 -2.01 -0.62; O 133: 1.94 1.47 1.99; O 164: -0.67 1.08 -3.15; Zn 68: -2.73 1.40 1.33; Ga 24: -2.19 1.42 -2.15; O 148: -1.17 2.34 2.21; In 18: 1.43 -3.08 1.08; In 5: 1.21 2.17 -3.00; O 81: -2.47 -2.57 -1.00; O 75: -3.08 -0.16 -2.26; O 159: 2.04 -1.63 2.81; Ga 30: 2.13 0.15 3.23; Zn 49: -1.02 -1.99 3.26; In 17: 1.89 -2.41 -5.46; O 127: 0.54 -1.74 -3.83", "about_this_form": ["This form is a minimum in r²SCAN, but not in HSE06. Relaxing it in HSE06 in our DFT code led to another structure, with a move of 0.6 Å and a formation energy about 0.1 eV lower. All values here, HSE06's included, are at r²SCAN's structure.", "This form is a separate and much higher structure, and not the next lower charge's form with one electron fewer."], "electrons": "one more than O²⁻, OH⁻, H⁻ and H₂ need", "spin's_spread": {"r²SCAN": 0.056, "LAK": 0.052, "HSE06": 0.049}, "atom_with_the_most_spin_in_its_sphere": {"r²SCAN": "In 6", "LAK": "In 6", "HSE06": "In 6"}, "nuclei,_which_are_any_H_and_the_atoms_with_the_most_spin_or_contact_density": [{"nucleus": "¹H of atom 167", "neighbours_(and_how_many_O_each_metal_has)": "In at 1.88 Å (5 O), Ga at 2.08 Å (3 O), In at 2.32 Å (3 O); nearest O at 2.72 and 2.74 Å", "spin_in_s,_p_and_d": {"r²SCAN": "0.047 0.003 0.000", "LAK": "0.041 0.003 0.000", "HSE06": "0.045 0.003 0.000"}, "isotropic_coupling_MHz": {"r²SCAN": 184, "LAK": 159, "HSE06": 173}, "principal_values_MHz": {"r²SCAN": [177, 178, 196], "LAK": [152, 152, 173], "HSE06": [166, 166, 187]}}, {"nucleus": "¹¹⁵In of atom 6", "neighbours": "O at 2.06, 2.06 and 2.11 Å; H at 2.32 Å; nearest metal Ga at 2.72 Å", "from_the_defect_Å": 2.11, "in_the_perfect_film": "O at 2.10, 2.11, 2.13, 2.15, 2.26 and 2.56 Å; nearest metal In at 3.08 Å", "moved_from_there_Å": 2.84, "spin_in_s,_p_and_d": {"r²SCAN": "0.092 0.080 0.006", "LAK": "0.102 0.092 0.003", "HSE06": "0.109 0.082 0.008"}, "isotropic_coupling_MHz": {"r²SCAN": 2884, "LAK": 3001, "HSE06": 3045}, "principal_values_MHz": {"r²SCAN": [2795, 2803, 3053], "LAK": [2905, 2912, 3187], "HSE06": [2950, 2956, 3228]}}, {"nucleus": "⁶⁹Ga of atom 41", "neighbours": "O at 1.78, 1.83 and 1.88 Å; H at 2.08 Å; nearest metal In at 2.72 Å", "from_the_defect_Å": 2.08, "in_the_perfect_film": "O at 1.80, 1.81, 1.84 and 1.91 Å; nearest metal In at 3.00 Å", "moved_from_there_Å": 0.45, "spin_in_s,_p_and_d": {"r²SCAN": "0.025 0.043 0.016", "LAK": "0.025 0.045 0.016", "HSE06": "0.027 0.046 0.017"}, "isotropic_coupling_MHz": {"r²SCAN": 464, "LAK": 456, "HSE06": 486}, "principal_values_MHz": {"r²SCAN": [427, 434, 532], "LAK": [415, 421, 533], "HSE06": [448, 454, 556]}}, {"nucleus": "¹⁷O of atom 81", "neighbours_(and_how_many_O_each_metal_has)": "Ga at 1.83 Å (3 O), In at 2.05 Å (4 O), In at 2.15 Å (6 O)", "from_the_defect_Å": 3.7, "in_the_perfect_film": "Ga at 1.84 Å (4 O), In at 2.02 Å (4 O), In at 2.20 Å (6 O)", "moved_from_there_Å": 0.57, "spin_in_s,_p_and_d": {"r²SCAN": "0.005 0.076 0.000", "LAK": "0.006 0.081 0.000", "HSE06": "0.006 0.070 0.000"}, "isotropic_coupling_MHz": {"r²SCAN": -46.7, "LAK": -51.5, "HSE06": -44.0}, "principal_values_MHz": {"r²SCAN": [-31.6, -32.0, -76.5], "LAK": [-36.6, -37.0, -80.9], "HSE06": [-29.6, -30.1, -72.3]}}, {"nucleus": "¹¹⁵In of atom 1", "neighbours": "O at 2.07, 2.16, 2.18, 2.33 and 2.34 Å; H at 1.88 Å; nearest metal Ga at 2.96 Å", "from_the_defect_Å": 1.88, "in_the_perfect_film": "O at 2.07, 2.10, 2.11, 2.15, 2.26 and 2.45 Å; nearest metal Ga at 2.98 Å", "moved_from_there_Å": 0.36, "spin_in_s,_p_and_d": {"r²SCAN": "0.027 0.035 0.010", "LAK": "0.028 0.037 0.008", "HSE06": "0.031 0.036 0.010"}, "isotropic_coupling_MHz": {"r²SCAN": 781, "LAK": 754, "HSE06": 826}, "principal_values_MHz": {"r²SCAN": [739, 740, 862], "LAK": [713, 714, 835], "HSE06": [783, 783, 913]}}, {"nucleus": "¹⁷O of atom 127", "neighbours_(and_how_many_O_each_metal_has)": "Ga at 1.86 Å (4 O), In at 2.11 Å (3 O), In at 2.22 Å (5 O)", "from_the_defect_Å": 4.03, "in_the_perfect_film": "Ga at 1.83 Å (4 O), In at 2.11 Å (5 O), In at 2.13 Å (5 O)", "moved_from_there_Å": 0.93, "spin_in_s,_p_and_d": {"r²SCAN": "0.004 0.047 0.000", "LAK": "0.004 0.049 0.000", "HSE06": "0.004 0.045 0.000"}, "isotropic_coupling_MHz": {"r²SCAN": -31.7, "LAK": -34.3, "HSE06": -30.7}, "principal_values_MHz": {"r²SCAN": [-22.5, -22.7, -49.9], "LAK": [-25.3, -25.6, -52.1], "HSE06": [-21.7, -21.7, -48.7]}}, {"nucleus": "¹¹⁵In of atom 17", "neighbours": "O at 2.05, 2.06, 2.10, 2.21 and 2.22 Å; nearest metal Ga at 3.30 Å", "from_the_defect_Å": 6.01, "in_the_perfect_film": "O at 2.10, 2.13, 2.14, 2.15 and 2.17 Å; nearest metal In at 3.19 Å", "moved_from_there_Å": 0.24, "spin_in_s,_p_and_d": {"r²SCAN": "0.001 0.002 0.001", "LAK": "0.001 0.002 0.001", "HSE06": "0.001 0.002 0.001"}, "isotropic_coupling_MHz": {"r²SCAN": 26.9, "LAK": 23.8, "HSE06": 21.6}, "principal_values_MHz": {"r²SCAN": [23.8, 24.7, 32.2], "LAK": [20.6, 21.4, 29.5], "HSE06": [18.6, 19.3, 27.0]}}], "ESR_pattern's_standard_deviation_mT": {"whole": {"r²SCAN": 307.5, "LAK": 318.4, "HSE06": 324.7}, "without_the_nucleus_that_adds_most": {"r²SCAN": 82.7, "LAK": 79.9, "HSE06": 87.4}}, "run_times": ["r²SCAN single point with spin, and hyperfine couplings, in VASP (168 atoms): 2,400 s on 16 vCPUs (AMD EPYC).", "LAK single point with spin, and hyperfine couplings, in VASP (168 atoms): 2,843 s on 16 vCPUs (AMD EPYC).", "HSE06 single point with spin, and hyperfine couplings, in VASP (168 atoms): 3,694 s on 32 vCPUs (AMD EPYC)."]}